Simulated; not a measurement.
{"defect": "a vacancy of O", "place": "4.1 Å into the amorphous Al₂O₃ from interface 1, amorphous HfO₂ under amorphous Al₂O₃", "stack": "amorphous HfO₂ on amorphous Al₂O₃", "series": ["the O vacancy in a stack of amorphous HfO₂ on amorphous Al₂O₃, by its depth at interface 1, amorphous HfO₂ under amorphous Al₂O₃"], "model": "The clean cell has 250 atoms and is 11.0 × 11.0 Å in the plane. It repeats 12 Å of amorphous HfO₂ and 11 Å of amorphous Al₂O₃, with no vacuum. The periodic stack has 12 Å of amorphous HfO₂ and 11 Å of amorphous Al₂O₃, with two abrupt interfaces and no hydrogen. Both glasses were melted and quenched together, with walls to keep their cations from mixing, on the learned potential NEP89, and then annealed on the learned potential PET-MAD, while a restraint kept the layers from polarising along the normal. This one was chosen from 8 that r²SCAN relaxed, by their energies, gaps, built-in fields and odd coordinations. r²SCAN aged it by keeping whichever of 210 local disturbances lowered it, and relaxed its atoms and its period at a fixed area. It is one model of many possible local structures.", "method": "Plane-wave PAW DFT in our DFT code, with waves that fade out about a cutoff of 510 eV and end at 561, the one k-point (¼, ¼, ¼) and 0.01 eV of Gaussian smearing. The meta-GGA r²SCAN and the screened hybrid HSE06 each relaxed all the atoms, at a fixed lattice. The learned potential PET-MAD, which knows no charge, relaxed 52 starts near this site and proposed 10 forms. Rough neutral single points, and then the relaxed states' orbitals, suggested which charges could be stable with the Fermi level between about -0.2 and 5.7 eV on HSE06's scale below. No charge past ±4 was tried, nor past ±2 in a cell that differs from the clean one only by an O atom or an added H. r²SCAN relaxed the likeliest forms, and some that were built by rule, with the charge +2, +1 or 0. In each charge that it held, it also relaxed any new form among the lowest two that another learned potential found from those forms and 32 or more distortions. That search had two rounds, whose starts and forms are counted together, repeats included. The second had more and other distortions, and handed up to twice as many forms to r²SCAN. HSE06 relaxed the lowest of them and further starts, with the charge +2, +1 or 0. Each charge's lowest state was then solved again, in every functional, with a free spin and a search for lower electronic states. A charge counts only if it stays at the defect. Its periodic images are removed by this study's own solution of Komsa and Pasquarello's model, with a Gaussian charge and a fitted dipole between layers of calculated permittivity, lined up at the far atoms. As a check, HSE06 relaxed each state again in a cell of twice the area, without that search. A layer's band edges are calculated apart, in the same functional on a k-mesh, and lined up by the potential at its inner atoms. They are the bulk material's, and lack a thin layer's confinement, though a monolayer's are those of the lone sheet. A crystal's have r²SCAN's shift from spin–orbit coupling, which nothing else has, and a glass's lie in the tails of its bands. No energy has vibrations or temperature.", "known_errors": "Against 10 measured levels of dangling bonds at Si and SiC under SiO₂, HSE06 was 0.58 eV off on average (28% of the gap). That failed our check, as it did no better between like cases than predicting no change. On Si its +1/0 levels were on average 0.31 eV too low (28%), and its 0/−1 levels 0.13 eV too high (12%). On SiC those of a C adatom over a second-layer C, which may not be the measured centre, were 2.01 eV too high (62%). Against 46 measured levels of main-group defects in bulk crystals, placed in the middle of such stacks' channels, HSE06 gave a value for 43, and was 0.13 eV off on average (7% of the gap). That missed our marks, but beat predicting no change between like cases. Against 24 measured levels of transition metals placed likewise, HSE06 was 0.18 eV off on average (13% of the gap). That passed our check. Against 9 measured levels in insulators, which are less surely assigned, HSE06 gave a value for 7, and was 0.54 eV off on average (8% of the insulator's calculated gap), mostly too low. That missed our marks, but beat predicting no change between like cases. Against 36 measured valence offsets at insulators, HSE06 was 0.73 eV off on average (36% of their size), mostly too low. That missed our marks, but beat predicting no change between like cases. HSE06's isotropic hyperfine couplings were a median of 22% from 9 measured ones. That missed our marks, but beat predicting no change between like cases. This stack's HSE06 barrier for electrons from amorphous HfO₂ into amorphous Al₂O₃, as a mean over its interfaces, is 0.35 eV (126%) under the difference of their measured barriers on Si, and has the opposite sign, so which side's band edge is the higher is probably wrong here. A 4×4 k-mesh moved r²SCAN's formation energies of seven defects by up to 0.03 eV (about 1%) in a stack on Si that is 12 Å wide, and a Si vacancy's by 0.18 eV (about 5%) in one of 11 Å. The search for forms had one round unless the method says two, and it can miss a lower one, above all in a glass. After one round, a harder search put some charge over 0.1 eV lower in r²SCAN in 18 of 70 random defects, by 0.55 eV on average (19% of those formation energies) and up to 1.3. After two, a third round did so in 8 of 50 others, by 0.47 eV on average (23% of those formation energies) and up to 1.0. A state with fewer than two unpaired electrons had our DFT code's light search for lower electronic states, and its standard one lowered none of 180 such states. In 139 defects, VASP's r²SCAN levels on the same structures differed by 0.02 eV on average (0.8% of the first layer's HSE06 gap).", "notes": ["In r²SCAN charge +2 lies 0.77 eV lower, by its relaxation alone, once the defect has moved to a site nearby, which isn't counted here.", "A cell of twice the area moves HSE06's energy of charge +1 by -0.21 eV, so the values aren't converged to better than that.", "No vacancy was annealed. An ionic glass can close up around an ionised one, so charge +2 may reach lower forms, which would raise its levels. In two bulk cells of amorphous IGZO, anneals gained 0.5 to 0.9 eV, though much of that may have been the glass's own ageing.", "In HSE06 the conduction band of amorphous Al₂O₃ reaches into the gap of amorphous HfO₂, to 5.44 eV, so a level or a Fermi level over that lies in that band."], "conventions": "Edges, levels and orbitals count from each functional's own valence edge of amorphous HfO₂, where that layer comes nearest to the defect. A formation energy has the Fermi level there, and exchanges atoms with O₂ molecules. Atoms keep their numbers in the clean stack. The near atoms' places count from the defect's centre, with z across the layers. Each is at its periodic image nearest that, so a bond may cross the cell's edge. An IAO charge is an atom's charge in our DFT code's intrinsic atomic orbitals. A distortion includes any shift of whole layers against each other, which so small a cell can exaggerate.", "the_site_in_the_clean_stack_in_HSE06": {"atoms": [{"atom": "O205", "bonds_angstrom": ["Al 1.806", "Al 1.812", "Al 1.862"], "bond_angles_degrees": [95.1, 116.9, 134.4], "iao_charge": -0.89}], "distances_between_its_neighbours_angstrom": [2.71, 3.13, 3.34]}, "band_edges_eV": {"HSE06": {"amorphous HfO₂": {"valence": 0.0, "conduction": 5.55}, "amorphous Al₂O₃": {"valence": 0.01, "conduction": 5.44}}, "HISS": {"amorphous HfO₂": {"valence": 0.0, "conduction": 6.36}, "amorphous Al₂O₃": {"valence": -0.08, "conduction": 6.43}}, "TASK": {"amorphous HfO₂": {"valence": 0.0, "conduction": 5.32}, "amorphous Al₂O₃": {"valence": 0.07, "conduction": 6.19}}, "r²SCAN": {"amorphous HfO₂": {"valence": 0.0, "conduction": 4.44}, "amorphous Al₂O₃": {"valence": 0.07, "conduction": 4.44}}}, "lowest held charges as the Fermi level rises through the gap of amorphous HfO₂": {"HSE06": ["+2", "0"], "HISS": ["+2", "0"], "TASK": ["+2", "0"], "r²SCAN": ["+2", "0"]}, "charge_transition_levels": [{"charges": "+2/+1", "eV": {"HSE06": 4.16, "HISS": 4.94, "TASK": 3.65, "r²SCAN": 3.36}, "against amorphous HfO₂": {"in the gap": ["HSE06", "HISS", "TASK", "r²SCAN"]}, "in_HSE06": {"both_charges_can_be_the_lowest": false, "mass_weighted_distortion_angstrom_root_u": 22.0, "note": "The two charges differ in their bonds, so the distortion and any relaxation energy include that rebonding, which may have a barrier.", "from the edges of amorphous HfO₂, eV": {"over_valence": 4.16, "under_conduction": 1.39}, "from the edges of amorphous Al₂O₃, eV": {"over_valence": 4.16, "under_conduction": 1.28}, "at the fixed atoms of charge +1": {"vertical_level_eV": 2.48, "relaxation_energy_eV": 1.68}, "eV in a cell of twice the area": 4.02}}, {"charges": "+2/0", "eV": {"HSE06": 3.93, "HISS": 4.64, "TASK": 3.62, "r²SCAN": 3.18}, "against amorphous HfO₂": {"in the gap": ["HSE06", "HISS", "TASK", "r²SCAN"]}, "in_HSE06": {"both_charges_can_be_the_lowest": true, "mass_weighted_distortion_angstrom_root_u": 19.9, "note": "The two charges differ in their bonds, so the distortion and any relaxation energy include that rebonding, which may have a barrier.", "from the edges of amorphous HfO₂, eV": {"over_valence": 3.93, "under_conduction": 1.62}, "from the edges of amorphous Al₂O₃, eV": {"over_valence": 3.92, "under_conduction": 1.51}, "eV in a cell of twice the area": 3.97}}, {"charges": "+1/0", "eV": {"HSE06": 3.7, "HISS": 4.34, "TASK": 3.58, "r²SCAN": 2.99}, "against amorphous HfO₂": {"in the gap": ["HSE06", "HISS", "TASK", "r²SCAN"]}, "in_HSE06": {"both_charges_can_be_the_lowest": false, "note": "The two charges differ in their bonds, so the distortion and any relaxation energy include that rebonding, which may have a barrier.", "from the edges of amorphous HfO₂, eV": {"over_valence": 3.7, "under_conduction": 1.86}, "from the edges of amorphous Al₂O₃, eV": {"over_valence": 3.69, "under_conduction": 1.75}, "at the fixed atoms of charge +1": {"vertical_level_eV": 5.56, "relaxation_energy_eV": 1.86}, "at the fixed atoms of charge 0": {"vertical_level_eV": 1.69, "relaxation_energy_eV": 2.01}, "eV in a cell of twice the area": 3.91}}], "U = E(q+1) + E(q−1) − 2E(q), in eV, by q": {"+1": {"HSE06": -0.46, "HISS": -0.6, "TASK": -0.07, "r²SCAN": -0.38}}, "charge_states": [{"charge": "+2", "formation_energy_eV": {"HSE06": -1.18, "HISS": -2.08, "r²SCAN": 0.61}, "in_HSE06": {"net_spin_moment_mu_B": 0, "atoms": [{"atom": "Al138", "bonds_angstrom": {"O76": 1.724, "O67": 1.736, "O223": 1.828, "O224": 1.863}, "bond_angles_degrees": [81.7, 87.0, 111.7, 116.4, 117.8, 138.8], "iao_charge": 1.34, "iao_charge_in_the_clean_stack": 1.32}, {"atom": "Al159", "bonds_angstrom": {"O95": 1.764, "O245": 1.778, "O188": 1.791, "O208": 1.801}, "bond_angles_degrees": [89.2, 96.9, 104.7, 111.6, 113.1, 130.9], "iao_charge": 1.33, "iao_charge_in_the_clean_stack": 1.29}, {"atom": "Al169", "bonds_angstrom": {"O76": 1.724, "O107": 1.74, "O218": 1.771, "O185": 2.001}, "bond_angles_degrees": [80.0, 103.4, 104.0, 107.2, 130.5, 135.1], "iao_charge": 1.37, "iao_charge_in_the_clean_stack": 1.37}, {"atom": "Hf2", "bonds_angstrom": {"O48": 2.002, "O226": 2.01, "O247": 2.03, "O210": 2.09, "O221": 2.108}, "iao_charge": 1.63, "iao_charge_in_the_clean_stack": 1.58}, {"atom": "O50", "bonds_angstrom": {"Hf17": 2.057, "Hf15": 2.073, "Hf40": 2.205}, "bond_angles_degrees": [94.5, 121.7, 142.6], "iao_charge": -0.77, "iao_charge_in_the_clean_stack": -0.83}, {"atom": "Hf8", "bonds_angstrom": {"O213": 2.022, "O77": 2.062, "O41": 2.072, "O103": 2.092, "O226": 2.149, "O90": 2.266}, "iao_charge": 1.59, "iao_charge_in_the_clean_stack": 1.58}, {"atom": "O82", "bonds_angstrom": {"Al131": 1.705, "Hf22": 2.024}, "bond_angles_degrees": [113.9], "iao_charge": -0.87, "iao_charge_in_the_clean_stack": -0.86}, {"atom": "Hf17", "bonds_angstrom": {"O50": 2.057, "O210": 2.078, "O85": 2.094, "O197": 2.112, "O201": 2.146, "O93": 2.239}, "iao_charge": 1.64, "iao_charge_in_the_clean_stack": 1.66}], "distances_across_the_defect_angstrom": {"Al138–Al159": 3.35, "Al138–Al169": 3.37, "Al159–Al169": 4.12}, "new_bonds_angstrom": {"Hf8–O90": 2.27, "Hf22–O83": 2.77, "O74–Al132": 2.14, "O119–Al149": 2.03, "Al137–O248": 2.02, "Al138–O224": 1.86, "Al169–O185": 2.0}, "broken_bonds_angstrom": {"Hf2–O50": 3.1, "Hf8–O82": 2.92, "Hf17–O81": 3.07, "Hf39–O83": 3.32, "O76–Al139": 3.16, "Al138–O183": 2.92, "Al146–O185": 2.81}, "largest_move_of_a_host_atom_angstrom": {"within 5 Å": 1.05, "beyond": 0.6}, "included_correction_for_periodic_images_eV": 0.3, "near_atoms_angstrom": {"O76": [0.08, -0.84, 1.11], "Al138": [-0.36, 0.69, 1.77], "Al159": [-1.01, 1.01, -1.5], "O95": [-2.26, 0.47, -0.38], "Al169": [-0.2, -2.46, 0.57], "O208": [-0.34, -0.32, -2.51], "O107": [-1.41, -2.26, -0.66], "O188": [-0.28, 2.56, -0.98], "O223": [0.96, 1.95, 1.86], "O224": [-1.38, 2.18, 1.3], "O78": [2.89, -0.35, -0.68], "Al149": [0.19, 3.17, 0.76], "Al165": [3.14, -0.73, 1.11], "O183": [2.36, -0.06, 2.54], "O67": [-1.41, 0.52, 3.14], "Al140": [3.11, 1.44, -0.89], "O218": [0.92, -3.65, -0.11], "O245": [-2.1, 1.45, -2.84], "O185": [0.03, -3.66, 2.16], "O221": [0.86, 2.74, -4.06], "O201": [-1.17, 4.09, -3.16], "Al131": [4.27, 1.5, -3.83], "O82": [3.24, 0.88, -5.04], "Hf15": [-0.27, 2.0, -5.71], "O197": [-2.15, -4.34, -3.67], "Hf22": [3.35, -1.13, -5.26], "O103": [0.8, 0.33, -6.32], "O247": [3.9, 3.25, -3.89], "Hf2": [2.37, 3.74, -5.14], "Hf17": [-0.84, 5.44, -4.8], "O93": [-0.3, -3.92, -6.22], "O50": [-0.52, 3.99, -6.22], "O226": [1.64, 2.75, -6.72], "O210": [1.23, 5.47, -4.9], "O41": [3.37, -0.66, -7.23], "Hf8": [2.19, 0.95, -7.76], "O85": [-2.53, -5.36, -6.03], "O48": [3.46, 5.22, -5.94], "Hf40": [0.08, 3.71, -8.33], "O77": [1.8, -0.5, -9.18], "O213": [3.87, 1.79, -8.52], "O90": [1.42, 2.37, -9.36]}}, "change of HSE06's formation energy in a cell of twice the area, eV": -0.08, "higher_forms_without_the_electronic_search": {"HSE06": [{"eV_higher": 0.07, "net_spin_moment_mu_B": 0, "new_bonds_angstrom": {"Hf8–O90": 2.29, "O60–Al151": 2.04, "O74–Al132": 2.15, "Al138–O235": 2.13, "Al169–O185": 1.96}, "broken_bonds_angstrom": {"Hf2–O50": 3.05, "Hf17–O81": 3.05, "Hf39–O83": 3.27, "O76–Al139": 3.19, "Al146–O185": 2.87}}], "r²SCAN": [{"eV_higher": 0.1, "net_spin_moment_mu_B": 0, "new_bonds_angstrom": {"Hf8–O90": 2.3, "O60–Al151": 2.04, "O74–Al132": 2.11, "Al138–O235": 2.12, "Al169–O185": 1.96}, "broken_bonds_angstrom": {"Hf2–O50": 3.06, "Hf17–O81": 3.0, "Hf39–O83": 3.29, "O76–Al139": 3.22, "Al146–O185": 2.84}}, {"eV_higher": 0.17, "net_spin_moment_mu_B": 0, "new_bonds_angstrom": {"Hf8–O90": 2.3, "O60–Al151": 2.13, "O74–Al132": 2.09, "Al138–O235": 2.09, "Al169–O185": 1.88}, "broken_bonds_angstrom": {"Hf2–O50": 3.07, "Hf17–O81": 2.97, "Hf39–O83": 3.31, "Al146–O185": 2.94}}, {"eV_higher": 0.27, "net_spin_moment_mu_B": 0, "new_bonds_angstrom": {"Hf8–O90": 2.27, "Hf22–O83": 2.67, "O74–Al132": 2.09, "O76–Al165": 1.91, "Al138–O224": 1.88, "Al169–O185": 1.93}, "broken_bonds_angstrom": {"Hf2–O50": 3.14, "Hf8–O82": 2.92, "Hf17–O81": 3.09, "Hf39–O83": 3.37, "O76–Al139": 3.35, "Al138–O183": 2.85, "Al146–O185": 2.78, "Al165–O240": 2.69}}]}}, {"charge": "+1", "formation_energy_eV": {"HSE06": 2.98, "HISS": 2.86, "r²SCAN": 3.98}, "in_HSE06": {"net_spin_moment_mu_B": 1, "atoms": [{"atom": "Al138", "bonds_angstrom": {"O76": 1.748, "O67": 1.782, "O223": 1.867, "O224": 1.968}, "bond_angles_degrees": [80.0, 81.3, 104.8, 107.2, 125.4, 148.4], "iao_charge": 1.19, "iao_charge_in_the_clean_stack": 1.32}, {"atom": "Al159", "bonds_angstrom": {"O95": 1.835, "O208": 1.858, "O188": 1.859, "O245": 1.861}, "bond_angles_degrees": [82.8, 88.1, 88.4, 112.3, 113.8, 132.6], "iao_charge": 1.05, "iao_charge_in_the_clean_stack": 1.29}, {"atom": "Al169", "bonds_angstrom": {"O76": 1.687, "O218": 1.771, "O107": 1.79, "O196": 2.051}, "bond_angles_degrees": [80.8, 95.7, 107.1, 115.2, 123.5, 127.4], "iao_charge": 1.36, "iao_charge_in_the_clean_stack": 1.37}, {"atom": "O76", "bonds_angstrom": {"Al169": 1.687, "Al138": 1.748}, "bond_angles_degrees": [145.7], "iao_charge": -0.9, "iao_charge_in_the_clean_stack": -0.91}, {"atom": "Al139", "bonds_angstrom": {"O235": 1.735, "O185": 1.748, "O174": 1.767, "O112": 1.817}, "bond_angles_degrees": [85.1, 94.7, 98.3, 104.0, 133.8, 151.3], "iao_charge": 1.39, "iao_charge_in_the_clean_stack": 1.33}, {"atom": "O183", "bonds_angstrom": {"Al165": 1.747, "Al160": 1.819, "Al147": 1.881}, "bond_angles_degrees": [93.2, 109.3, 154.5], "iao_charge": -0.9, "iao_charge_in_the_clean_stack": -0.86}], "distances_across_the_defect_angstrom": {"Al138–Al159": 2.94, "Al138–Al169": 3.28, "Al159–Al169": 3.53}, "new_bonds_angstrom": {"Al138–O224": 1.97, "Al169–O196": 2.05}, "broken_bonds_angstrom": {"O76–Al139": 3.15, "Al138–O183": 2.93}, "largest_move_of_a_host_atom_angstrom": {"within 5 Å": 0.99, "beyond": 0.26}, "hirshfeld_spins": {"Al159": 0.3, "Al138": 0.2, "O76": 0.08, "O188": 0.06}, "hyperfine_couplings_MHz": [{"atom": "Al159", "isotope": "Al-27", "isotropic": 501.8, "principal_values": [475.8, 476.5, 553.2]}, {"atom": "Al138", "isotope": "Al-27", "isotropic": 194.5, "principal_values": [180.7, 181.2, 221.6]}, {"atom": "O76", "isotope": "O-17", "isotropic": -66.5, "principal_values": [-90.3, -54.8, -54.4]}, {"atom": "O188", "isotope": "O-17", "isotropic": -68.0, "principal_values": [-86.1, -59.0, -58.9]}], "localised_orbitals": [{"eV": 3.24, "spin": "up", "filling": 1.0, "share_on_the_near_atoms": 0.91, "largest_shares": {"Al159": 0.31, "Al138": 0.18, "O76": 0.11, "O188": 0.08}}], "included_correction_for_periodic_images_eV": 0.07, "near_atoms_angstrom": {"O76": [0.0, -1.05, 0.98], "Al138": [-0.38, 0.58, 1.49], "Al159": [-0.95, 1.09, -1.35], "Al169": [0.0, -2.15, -0.3], "O208": [-0.25, -0.11, -2.57], "O95": [-2.55, 0.55, -0.62], "O223": [0.86, 1.94, 1.82], "O78": [2.74, -0.29, -0.56], "O107": [-1.42, -2.05, -1.38], "O224": [-1.55, 2.16, 1.32], "O188": [-0.56, 2.86, -0.95], "O196": [1.39, -2.31, -1.8], "Al149": [0.05, 3.16, 0.75], "O67": [-1.34, 0.38, 2.98], "Al165": [3.04, -0.82, 1.15], "Al140": [2.95, 1.46, -0.84], "O183": [2.28, -0.07, 2.53], "O245": [-1.9, 1.7, -2.83], "O218": [0.41, -3.86, -0.11], "Al160": [2.56, 1.73, 2.46], "O235": [0.41, -1.22, 4.12], "Al139": [0.32, -2.85, 3.55], "O112": [-1.48, -2.56, 3.48], "Al147": [1.65, 0.0, 4.3], "O185": [0.59, -4.06, 2.32], "O174": [1.39, -3.6, 4.73]}}, "change of HSE06's formation energy in a cell of twice the area, eV": -0.21, "higher_forms_without_the_electronic_search": {"r²SCAN": [{"eV_higher": 0.12, "net_spin_moment_mu_B": 1}]}}, {"charge": "0", "formation_energy_eV": {"HSE06": 6.68, "HISS": 7.2, "r²SCAN": 6.96}, "in_HSE06": {"net_spin_moment_mu_B": 0, "atoms": [{"atom": "Al138", "bonds_angstrom": {"O67": 1.819, "O76": 1.838, "O223": 1.916, "O183": 2.089}, "bond_angles_degrees": [73.7, 82.4, 93.8, 97.2, 115.2, 156.1], "iao_charge": 1.0, "iao_charge_in_the_clean_stack": 1.32}, {"atom": "Al159", "bonds_angstrom": {"O95": 1.837, "O188": 1.861, "O208": 1.912, "O245": 1.999}, "bond_angles_degrees": [78.7, 82.9, 83.9, 106.7, 119.0, 127.9], "iao_charge": 1.0, "iao_charge_in_the_clean_stack": 1.29}, {"atom": "Al169", "bonds_angstrom": {"O76": 1.728, "O107": 1.749, "O218": 1.776}, "bond_angles_degrees": [101.4, 103.2, 140.5], "iao_charge": 1.2, "iao_charge_in_the_clean_stack": 1.37}], "distances_across_the_defect_angstrom": {"Al138–Al169": 2.72, "Al138–Al159": 3.07, "Al159–Al169": 3.08}, "largest_move_of_a_host_atom_angstrom": {"within 5 Å": 0.14, "beyond": 0.04}, "localised_orbitals": [{"eV": 2.33, "spin": "both", "filling": 1.0, "share_on_the_near_atoms": 0.93, "largest_shares": {"Al138": 0.23, "Al159": 0.21, "Al169": 0.14, "O76": 0.08}}], "included_correction_for_periodic_images_eV": 0.0, "near_atoms_angstrom": {"Al159": [-0.86, 0.84, -1.19], "Al138": [0.06, 0.23, 1.68], "Al169": [-0.23, -1.91, 0.03], "O76": [0.07, -1.6, 1.7], "O208": [-0.16, -0.31, -2.55], "O95": [-2.58, 0.58, -0.6], "O107": [-1.56, -2.02, -1.1], "O188": [-0.46, 2.63, -0.89], "O223": [0.78, 1.99, 1.9], "O78": [2.79, -0.39, -0.6], "O183": [2.0, -0.02, 2.42], "O224": [-1.69, 2.31, 1.37], "Al149": [-0.14, 3.07, 0.83], "O67": [-1.24, 0.36, 2.95], "Al165": [3.07, -0.79, 1.17], "Al140": [2.97, 1.41, -0.86], "O218": [0.63, -3.45, -0.21], "O245": [-1.76, 1.57, -2.82]}}, "change of HSE06's formation energy in a cell of twice the area, eV": 0.0, "higher_forms_without_the_electronic_search": {"r²SCAN": [{"eV_higher": 0.57, "net_spin_moment_mu_B": 0, "new_bonds_angstrom": {"O76–Al165": 1.95, "O115–Al126": 2.12, "O119–Al149": 1.96, "Al138–Al159": 2.6, "Al138–O224": 2.22, "Al169–O208": 1.94}, "broken_bonds_angstrom": {"O76–Al139": 3.22, "Al128–O241": 2.47, "Al138–O183": 2.91, "Al159–O208": 2.86}}]}}], "to_add_to_HSE06's_formation_energies_eV": {"with O from amorphous Al₂O₃ that is in equilibrium with the element Al": -5.0}, "agreement_of_the_functionals": {"formation_energies_of_one_sign": "2 of 3"}, "run_times": ["r²SCAN relaxation in our DFT code, 18 runs (249 to 250 atoms): 68 to 763 s each on 16 vCPUs (AMD EPYC, AMD EPYC 9755, Intel Xeon, Intel Xeon 6975P-C).", "search of the defect's forms with the learned potential PET-MAD, 2 runs (249 atoms): 360 to 811 s each on 16 vCPUs (AMD EPYC).", "r²SCAN single point with a search for lower states in our DFT code, 4 runs (249 to 250 atoms): 233 to 883 s each on 16 vCPUs (AMD EPYC, Intel Xeon, Intel Xeon 6975P-C).", "r²SCAN rough single points on the proposed forms in our DFT code, 2 runs (249 atoms): 52 to 281 s each on 16 vCPUs (Intel Xeon).", "r²SCAN relaxation in our DFT code, 2 runs (249 atoms): 16 to 18 s each on one H100.", "relaxations with a learned potential, and not DFT, 6 runs (249 atoms): 10 to 21 s each on one shared H100.", "HSE06 relaxation in our DFT code, 4 runs (249 to 250 atoms): 491 to 688 s each on 16 vCPUs (AMD EPYC, Intel Xeon).", "HSE06 single point with a search for lower states in our DFT code (250 atoms): 50 s on one H200.", "HSE06 relaxation in our DFT code, 2 runs (249 atoms): 848 to 1,910 s each on 32 vCPUs (AMD EPYC 9755, Intel Xeon).", "HSE06 single point with a search for lower states in our DFT code, 3 runs (249 atoms): 48 to 57 s each on one H100.", "HISS single point with a search for lower states in our DFT code, 3 runs (249 atoms): 1,809 to 3,741 s each on 32 vCPUs (AMD EPYC, Intel Xeon).", "HISS single point with a search for lower states in our DFT code (250 atoms): 88 s on one H200.", "TASK single point with a search for lower states in our DFT code, 4 runs (249 to 250 atoms): 205 to 608 s each on 16 vCPUs (AMD EPYC).", "HSE06 single point with a search for lower states in our DFT code, 3 runs (249 atoms): 1,134 to 4,521 s each on 32 vCPUs (AMD EPYC, Intel Xeon).", "HSE06 relaxation in our DFT code (500 atoms): 27 s on one H200.", "HSE06 relaxation in our DFT code, 3 runs (499 atoms): 45 to 115 s each on one H100."]}